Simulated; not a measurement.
{"formula": "Ba4Sb4Se11", "space_group": "Pnnm", "property": "effective masses", "method": {"name": "r²SCAN+rVV10 without spin–orbit coupling or phonons, as the bare bands' conductivity masses, averaged over each edge's carriers at 300 K", "program": "The DFT code and BoltzTraP2 26.3.1", "known_error": "In our tests against HSE06 with spin–orbit coupling, r²SCAN's mean masses were 8% off for the electrons of 12 semiconductors and 13% off for the holes of nine, which were mostly too light."}, "notes": ["A carrier's mass is the harmonic mean over directions.", "The distance to the next band is the least at one k-point, among the states within 0.1 eV of the edge.", "Spin–orbit coupling on its heavy atoms can change the masses markedly.", "Coordinates of k are in the reciprocal axes of the conventional cell.", "The remaining notes are on the crystal's structure and ground state.", "The gap in r²SCAN+rVV10 is typically 20 to 30% too narrow, by our tests."], "values": {"electron_mass_mₑ": 1.8, "electron_masses_by_direction_mₑ": {"along c": 1.2, "along a": 1.7, "along b": 3.6}, "electron_density_of_states_mass_mₑ": 4.0, "effective_density_of_conduction_states_at_300_K_per_cm3": 2e+20, "conduction_bottom_at": "near k = (0, 0, 0.21)", "distance_to_the_next_conduction_band_eV": 0.0, "hole_mass_mₑ": 1.1, "hole_masses_by_direction_mₑ": {"along b": 0.74, "along a": 0.98, "along c": 3.0}, "hole_density_of_states_mass_mₑ": 1.7, "effective_density_of_valence_states_at_300_K_per_cm3": 5.8e+19, "valence_top_at": "near k = (0, 0, 0.21)", "distance_to_the_next_valence_band_eV": 0.0}, "structure": {"cell": {"a": 8.901, "b": 28.017, "c": 9.232}, "sites": [["Ba", "8h", 0.0693, 0.2089, 0.2479], ["Ba", "8h", 0.1501, 0.5597, 0.2469], ["Sb", "4g", 0.0352, 0.9271, 0], ["Sb", "4g", 0.1365, 0.3388, 0], ["Sb", "4g", 0.3702, 0.8433, 0], ["Sb", "4g", 0.4178, 0.4361, 0], ["Se", "4e", 0, 0, 0.2991], ["Se", "4g", 0.1023, 0.4707, 0], ["Se", "4g", 0.1996, 0.1269, 0], ["Se", "4g", 0.2249, 0.765, 0], ["Se", "4g", 0.294, 0.2616, 0], ["Se", "4g", 0.3485, 0.6184, 0], ["Se", "4g", 0.3953, 0.9733, 0], ["Se", "8h", 0.0401, 0.6757, 0.2209], ["Se", "8h", 0.1795, 0.8838, 0.2052]], "relaxed_in": "r²SCAN+rVV10", "starting_structure": "a calculated one from the Materials Project"}, "ground_state": {"method": "r²SCAN+rVV10", "program": "dft", "energy_above_hull_meV_per_atom": 0, "magnetic_order": "none"}, "run_times": {"this_property": ["r²SCAN+rVV10 single point with band energies, 6 runs (76 atoms, 9 k-points): from 42 s (bands at 13 k-points) to 23 min (bands at 236 k-points) on 16 vCPUs, summing to 70 min.", "BoltzTraP2, band interpolation and Boltzmann transport (76 atoms, 20 bands, 567 irreducible k-points): 8 s on 4 vCPUs (AMD EPYC).", "Together these used 19 vCPU-hours."]}}